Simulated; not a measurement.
{"formula": "Rh3PdB2", "space_group": "C2/m", "property": "electric field gradients and quadrupole couplings", "method": {"name": "r²SCAN", "program": "our DFT code", "known_error": "In our tests on 74 crystals, 83 quadrupole couplings of various elements lay typically 10% from the measured ones, and within 25% four times in five, though small ones can be far off."}, "notes": ["The gradients are for atoms at rest. Vzz is the tensor's principal value of largest size. A coupling is the size of eQVzz/h, for the isotope's tabulated quadrupole moment Q (Stone, IAEA, INDC(NDS)-0833, 2021). A site's number counts its element's sites in the structure's order.", "The gradient at Pd is what is left of large parts that cancel. In our repeats of gradients over 0.3 × 10²¹ V/m² that passed our other checks, our DFT code's and VASP's sizes differed by over a quarter at 3 of 36 sites of Pd and 12 of 55 of Pt."], "caution": "Some of these results are doubtful; see the notes after them.", "structure": {"cell": {"a": 12.146, "b": 3.269, "c": 8.219, "beta": 116.69}, "sites": [["Rh", "4i", 0.0705, 0, 0.1823], ["Rh", "4i", 0.179, 0, 0.5474], ["Rh", "4i", 0.2906, 0, 0.9115], ["Pd", "4i", 0.435, 0, 0.2992], ["B", "4i", 0.1182, 0, 0.9335], ["B", "4i", 0.3694, 0, 0.6358]], "relaxed_in": "r²SCAN", "starting_structure": "a calculated one from the Alexandria database"}, "values": {"sites": {"Rh1": {"Vzz_1e21_V_per_m2": -10.5, "asymmetry": 0.09}, "Rh2": {"Vzz_1e21_V_per_m2": -4.19, "asymmetry": 0.1}, "Rh3": {"Vzz_1e21_V_per_m2": -3.51, "asymmetry": 0.32}, "Pd": {"Vzz_1e21_V_per_m2": 0.59, "asymmetry": 0.82, "isotope": "105Pd", "quadrupole_coupling_size_MHz": 9.34, "highest_NQR_line_MHz": 2.54}, "B1": {"Vzz_1e21_V_per_m2": 0.64, "asymmetry": 0.7, "Vzz_axis": "along c", "isotope": "11B", "quadrupole_coupling_size_MHz": 0.629, "highest_NQR_line_MHz": 0.339}, "B2": {"Vzz_1e21_V_per_m2": 0.63, "asymmetry": 0.38, "Vzz_axis": "at 55° to its shortest bond (to Rh)", "isotope": "11B", "quadrupole_coupling_size_MHz": 0.622, "highest_NQR_line_MHz": 0.318}}}, "ground_state": {"method": "r²SCAN", "program": "our DFT code", "energy_above_hull_meV_per_atom": 38, "magnetic_order": "none"}, "notes_on_the_results": {"notes": ["By Löwdin's projections, B1's p orbital along the axis of Vzz holds 0.82 electrons, and the two across it 0.83 each on average; B2's p orbital along the axis of Vzz holds 0.80 electrons, and the two across it 0.84 each on average. These counts move charge from anions to cations, so they compare only between sites with like neighbours, and to about 0.03 electron. In our tests an imbalance of under 0.2 electron followed the gradient poorly.", "At Rh1, Rh2, Rh3 and Pd, a coarser mesh of k-points may change the gradient by up to a quarter, or by 0.04 × 10²¹ V/m² where it is small.", "Where the asymmetry is near 1, Vzz's sign and axis say little."]}, "run_times": {"this_property": ["Our DFT code, r²SCAN single point with electric field gradients, 2 runs (12 atoms): 13 s (735 k-points) and 30 s (1,323 k-points) on 16 vCPUs (Intel Xeon).", "Our DFT code, r²SCAN single point (12 atoms, 735 k-points): 26 s on 16 vCPUs (Intel Xeon).", "Together these used 18 vCPU-minutes."]}}